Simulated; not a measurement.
{"formula": "Mn6Fe7", "space_group": "R-3m", "property": "electric field gradients and quadrupole couplings", "method": {"name": "r²SCAN", "program": "dft", "known_error": "In our tests on 74 crystals, none a known magnet or with a U, 83 quadrupole couplings lay typically 10% from the measured ones, but small ones can be far off, and in four salts with nearly degenerate d orbitals Fe's Mössbauer splittings were mostly 1.6 to 3 times too large."}, "notes": ["The gradients are for atoms at rest. Vzz is the tensor's principal value of largest size. A coupling is the size of eQVzz/h, for the isotope's tabulated quadrupole moment Q (Stone, IAEA, INDC(NDS)-0833, 2021). A site's number counts its element's sites in the structure's order.", "The gradients are those of the magnetic state, whose order, uneven filling of the orbitals or slight distortion can give a site a gradient or an asymmetry that the structure's symmetry forbids. Where it makes a site's atoms differ, the largest is given. An NQR line leaves out the hyperfine field of that order, which would split it.", "The remaining notes are on the crystal's structure and ground state.", "r²SCAN puts the magnetic metals Cr, Fe and Co too low in energy beside many of their compounds, so one that has been made can seem unstable, most of all where that element is among its competing phases.", "r²SCAN can give a metal moments that are too large, or that the real one lacks, and can choose the wrong order.", "r²SCAN's large moments on Mn made several metals' volumes over 5% too large in our tests."], "caution": "Some of these results are doubtful; see the notes after them.", "structure": {"cell": {"a": 4.737, "c": 25.777}, "sites": [["Mn", "6c", 0, 0, 0.1651], ["Mn", "6c", 0, 0, 0.3494], ["Mn", "6c", 0, 0, 0.4534], ["Fe", "3a", 0, 0, 0], ["Fe", "18h", 0.1646, 0.8354, 0.743]], "relaxed_in": "r²SCAN", "starting_structure": "a calculated one from the Alexandria database"}, "values": {"sites": {"Mn1": {"Vzz_1e21_V_per_m2": -4.37, "asymmetry": 0.0, "Vzz_axis": "along c", "isotope": "55Mn", "quadrupole_coupling_size_MHz": 34.9, "highest_NQR_line_MHz": 10.5}, "Mn2": {"Vzz_1e21_V_per_m2": 0.23, "asymmetry": 0.0, "Vzz_axis": "along c (towards a neighbouring Mn)", "isotope": "55Mn", "quadrupole_coupling_size_MHz": 1.87, "highest_NQR_line_MHz": 0.561}, "Mn3": {"Vzz_1e21_V_per_m2": 1.43, "asymmetry": 0.0, "Vzz_axis": "along c (towards a neighbouring Mn)", "isotope": "55Mn", "quadrupole_coupling_size_MHz": 11.4, "highest_NQR_line_MHz": 3.43}, "Fe1": {"Vzz_1e21_V_per_m2": -4.51, "asymmetry": 0.0}, "Fe2": {"Vzz_1e21_V_per_m2": -6.38, "asymmetry": 0.04}}}, "ground_state": {"method": "r²SCAN", "program": "dft", "energy_above_hull_meV_per_atom": 35, "magnetic_order": "antiferromagnetic"}, "notes_on_the_results": {"notes": ["By Löwdin's projections, Mn1's d orbitals hold 5.57 electrons, and dxy + dx²−y² − (dxz + dyz)/2 − dz² is −0.07, with z along the axis of Vzz; Mn2's d orbitals hold 5.70 electrons, and dxy + dx²−y² − (dxz + dyz)/2 − dz² is 0.00, with z along the axis of Vzz; Mn3's d orbitals hold 5.58 electrons, and dxy + dx²−y² − (dxz + dyz)/2 − dz² is −0.02, with z along the axis of Vzz. These counts move charge from anions to cations, so they compare only between sites with like neighbours, and to about 0.03 electron. A positive imbalance makes Vzz more positive, but uneven p orbitals, which aren't counted, often outweigh it.", "At Fe1 and Fe2, a coarser mesh of k-points may change the gradient by up to a quarter, or by 0.04 × 10²¹ V/m² where it is small."]}, "run_times": {"this_property": ["r²SCAN single point with electric field gradients, 2 runs (26 atoms, spin-polarised): 32 s (196 k-points) and 54 s (361 k-points) on 16 vCPUs (AMD EPYC).", "r²SCAN single point (26 atoms, 289 k-points, spin-polarised): 69 s on 16 vCPUs (AMD EPYC).", "Together these used 41 vCPU-minutes."]}}